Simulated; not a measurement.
{"formula": "CaNiPt", "space_group": "Imma", "property": "optical response and colour of a metal", "method": {"name": "r²SCAN", "program": "dft", "known_error": "In our tests on 21 metals, its reflectance near 633 nm missed the measured one by 4 percentage points in the median, but by 19 to 28 in copper, TiN and AuAl₂, and in an earlier test by 38 in VN."}, "notes": ["The spectrum is that of independent particles, without local fields or spin–orbit coupling. The free electrons' damping isn't calculated, but taken as 0.1 eV. The transitions between bands are smeared by 0.1 eV, and their lifetimes, which would smooth peaks and dips, are left out.", "A reflectance is a flat surface's at normal incidence, and the colour is that of its mirror reflection in daylight. They and ε are means over polarisations. The film is free-standing and has that mean ε, and the sunlight is AM1.5G. The sphere is far smaller than the wavelength, and a value for a range is a mean over photon energy.", "The lowest plasmon is taken as the first energy at which ε₁ rises through zero with an ε₂ under 2, or under 5 if that zero is sharp. The strongest peak of energy loss can lie far higher. Over 8 eV ε₁ often grazes zero, so the plasmon can be many eV wide, and another zero could have counted. Its energy hasn't been tested against measurement."], "values": {"unscreened_plasma_energy_of_free_electrons_eV": 3.98, "least_unscreened_plasma_energy_over_polarisations_eV": 3.68, "polarisation_of_plasmon_and_onset": "along b", "lowest_plasmon_eV": 10.33, "interband_onset_eV": null, "reflectance_percent": {"450 nm": 50, "550 nm": 55, "633 nm": 59, "650 nm": 59}, "permittivity_at_633_nm": {"ε1": -6.3, "ε2": 16}, "interband_ε2": {"0.5 eV": 57, "0.75 eV": 39, "1 eV": 45, "1.25 eV": 38, "1.5 eV": 21, "2 eV": 16, "3 eV": 9.1, "5 eV": 5.3}, "plasmonic_quality_−ε1/ε2_at_633_nm": 0.39, "colour_CIELAB": {"L*": 79, "a*": 1, "b*": 6, "C*": 6}, "sunlight_absorbed_by_an_opaque_piece_percent": 38, "daylight_through_a_10_nm_film_percent": 31, "width_of_hyperbolic_range_eV": 0.0, "absorption_of_a_small_sphere_in_water_um2_per_um3": {"400 to 700 nm": 23, "700 to 1350 nm": 4.9}, "mean_interband_ε2_from_800_to_2500_nm": 38}, "structure": {"cell": {"a": 5.086, "b": 5.436, "c": 7.281}, "sites": [["Ca", "4e", 0, 0.25, 0.6217], ["Ni", "4c", 0.25, 0.25, 0.25], ["Pt", "4a", 0, 0, 0]], "relaxed_in": "r²SCAN", "starting_structure": "a calculated one from the Open Quantum Materials Database"}, "ground_state": {"method": "r²SCAN", "program": "dft", "energy_above_hull_meV_per_atom": 0, "magnetic_order": "none"}, "notes_on_the_results": {"notes": ["The free electrons' plasma energy is 3.98 eV (3.7 along a, 4.3 along b and 3.9 along c). The plasmon is given for light polarised along b, where the crystal conducts best. That polarisation's ε₁ first rises through zero at 8.59 eV, but with an ε₂ of 2.2 that is too damped to count as a plasmon. With such a loss a zero counts only if its width is under a fifth of its energy, and this one's width is 5.07 eV. The lowest zero that is sharp, or has little loss, is the plasmon at 10.33 eV.", "For light polarised along b, the ε₂ of the transitions between bands is already over 1 at 0.3 eV, the lowest energy that is looked at, so no onset is given. A clear window, in which it stays under 1 just above the plasmon, is looked for only where the plasmon lies under 5 eV.", "At 633 nm, depending on the polarisation, it reflects 56% along a, 61% along b and 60% along c, a contrast of 4 points by the unrounded values.", "The absorption of a small sphere of it in water has no strong, clear peak between 0.5 and 5 eV, but rises to 89 μm² per μm³ by 5 eV. The sphere's plasmon needs ε₁ near −3.5 and a small ε₂.", "From 3.30 eV to 6.50 eV, ε₁ is negative for one polarisation and positive for another, and that is the widest of several such stretches. But to count as hyperbolic it has to be larger in size than ε₂ in both, and no such range is 0.05 eV wide. Within that stretch it comes nearest at 5.60 eV, where ε is 1.4 + 5.6i along a, −0.88 + 3.5i along b and −0.79 + 3.8i along c."]}, "run_times": {"this_property": ["r²SCAN single point with independent-particle optics (6 atoms, 576 k-points, 288-point k-mesh for the optics, 108 bands, k·p interpolation between the k-points): 78 s on 4 vCPUs (AMD EPYC)."]}}